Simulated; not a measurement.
{"material": "amorphous SiO₂/largely crystalline HfO₂ with an oxide layer of 75% Sr and 25% Y", "family": "dipole layers between amorphous silica and largely crystalline hafnia", "design": {"dopant": "Y", "codopant": "Sr", "share": 75}, "added_cations_1e14_per_cm2": {"Sr": 5.44, "Y": 1.81}, "method": "Learned potentials made this structure. NEP89 quenched the two films, and PET-MAD relaxed them, and then, with every mass set to 25 u, melted the middle of the stack at 5000 K, held it at 3200 K for 4.5 ps, cooled it to 1400 K in 9 ps and then to 100 K, and relaxed it. r²SCAN at 500 eV (PAW, Γ point, dipole correction) then relaxed it for up to 12 steps, towards 0.12 eV/Å. Atoms tagged 0 stayed where the potentials put them, and those tagged 2 moved as one body. The undoped stacks' and crystalline oxides' values were calculated beforehand in the DFT code, with the same PAW files. A threshold shift is the vacuum step of a blank, which is the same stack with a layer of HfO₂, less this stack's.", "check_against_measurements": "This method missed its check: for six elements, differences between mean shifts were 0.32 V off, where 0.25 was allowed and predicting no change gives 0.44. That supports a large change's direction, and not its size. The other quantities are unchecked. Measured with Sr alone, in other stacks: the most negative of five caps of unknown dose (Kirsch et al., Applied Physics Letters, 2008), whose shifts were 0.25 to 0.6 V in size (Sivasubramani et al., VLSI Symposium 2007). Measured with Y alone, in other stacks: −0.14 V for 0.1 nm of its oxide, and −0.22 V for 0.7 nm (Zheng et al., IEEE Transactions on Electron Devices, 2022).", "limits": "There is no silicon channel, gate metal or fixed charge, and the layer was put at the interface by hand. The potentials have no explicit long-range electrostatics. PET-MAD's energies favour large dipoles more than r²SCAN's do, so it probably exaggerates differences between layers. The slab's free faces can set its gap. The melt's height is fixed by an assumed volume for each oxide, which the added thickness mostly repeats.", "note": "This is one small glass. Its step scatters from glass to glass by 0.6 to 1.2 V, depending on the layer, so only the mean of many is a prediction. A state's shares are as the DFT code divides it among the atoms, and another division would give other shares.", "zero_of_the_shifts": "The blank only adds HfO₂ to HfO₂, which should shift nothing, yet its vacuum step lies 0.26 ± 0.05 V from that of the stack with no layer, for an unknown cause. So the zero of these shifts is unsure by about that much, and those from the blank were mostly more negative than the measured ones.", "threshold_shift_of_all_cells_V": {"mean": -1.021, "standard_error": 0.069, "cells": 126, "mean_from_the_stack_with_no_layer": -0.76}, "r2SCAN": {"vacuum_step_hafnia_less_silica_eV": 0.31, "slab_gap_eV": 3.855, "highest_filled_state_shares": {"Si": 0.01, "O": 0.95, "Hf": 0.02, "Sr": 0.01, "Y": 0.01}, "lowest_empty_state_shares": {"Si": 0.18, "O": 0.69, "Hf": 0.01, "Sr": 0.11, "Y": 0.02}, "threshold_shift_V": -2.452, "largest_force_left_eV_per_angstrom": 0.103, "dopants": {"Sr": {"effective_coordination_number": 4.84, "oxygen_bond_angstrom": 2.478, "share_of_its_oxygens_on_Si": 0.69, "share_of_its_oxygens_on_Hf": 0.35}, "Y": {"effective_coordination_number": 4.53, "oxygen_bond_angstrom": 2.221, "share_of_its_oxygens_on_Si": 0.44, "share_of_its_oxygens_on_Hf": 0.56}}, "Si_O_Si_bridges": 41, "oxygens_on_one_Si": 14, "O_O_bonds": 0}, "structure_from_the_learned_potentials": {"cell_angstrom": [10.5, 10.5, 29.0], "elements": "Si Si O O O Si O Si Si O O Si O O Si O O O O O O Si O O Si Si Si Si O O O Si O O O O Si O Si O O O O O Si O O O Si O O Si O Si O O Si O O O Si O Si O O O O O Si O Si O Hf O Hf O O O O O O O O O Hf Hf Hf Hf O O O O O O O Hf Hf Hf O O O O O Hf Hf O O O O Hf O Hf O O O Hf O Hf Hf O Hf O O Hf O O O O Hf Hf Hf O Hf O O O O O Hf O Hf O O O O O O O Sr O O Sr O O Sr Sr O Sr Y Sr Y", "tags": "11010011101110000100101101000010011000100000001101111100010111110011101111111111112121212122211211222122222122221212212212121221212111212111122211111111111111111", "positions_angstrom": [[10.279, 4.335, 12.407], [5.662, 7.512, 9.447], [6.332, 1.3, 5.176], [9.061, 2.447, 15.804], [5.314, 8.679, 8.383], [4.929, 1.329, 6.029], [5.105, 1.63, 11.887], [8.085, 3.852, 10.607], [1.26, 10.084, 11.639], [9.841, 3.925, 6.903], [6.651, 4.248, 11.178], [8.985, 0.961, 11.796], [1.997, 5.243, 9.773], [1.359, 10.039, 5.422], [8.41, 9.022, 7.37], [3.289, 8.158, 5.603], [5.456, 6.79, 6.399], [9.191, 4.885, 11.309], [3.045, 9.826, 7.615], [9.927, 9.384, 6.941], [4.432, 6.55, 9.993], [8.284, 3.799, 7.364], [2.998, 2.783, 10.03], [0.038, 0.721, 11.49], [10.483, 0.13, 6.068], [0.653, 5.352, 15.003], [7.74, 1.018, 5.95], [6.879, 6.454, 7.094], [4.402, 2.863, 6.11], [0.426, 1.409, 6.938], [0.962, 3.694, 11.539], [3.821, 6.833, 6.382], [3.861, 0.31, 5.339], [8.749, 1.072, 13.434], [9.569, 3.407, 13.47], [8.003, 7.577, 6.765], [0.567, 2.962, 7.329], [3.082, 6.84, 7.86], [1.649, 3.536, 10.061], [7.867, 2.301, 6.937], [8.279, 9.181, 8.962], [9.19, 0.723, 5.196], [6.716, 6.516, 8.713], [3.444, 5.372, 5.755], [4.472, 10.071, 8.389], [1.948, 3.514, 6.755], [3.494, 2.319, 14.402], [4.426, 0.042, 9.941], [2.856, 9.693, 5.985], [9.814, 5.238, 15.942], [8.501, 2.337, 11.037], [3.338, 5.774, 9.036], [6.424, 8.237, 10.657], [2.017, 2.386, 15.012], [8.104, 3.951, 8.956], [0.556, 2.949, 8.947], [3.469, 4.04, 6.705], [1.634, 6.543, 15.406], [7.447, 10.14, 6.732], [0.302, 5.586, 13.348], [9.657, 2.056, 14.383], [2.651, 0.403, 11.932], [4.868, 9.227, 14.136], [4.873, 9.577, 12.514], [3.98, 4.497, 8.21], [5.157, 0.792, 7.563], [1.356, 9.156, 10.354], [7.98, 10.314, 11.263], [4.245, 0.31, 11.637], [7.414, 4.981, 6.669], [7.985, 8.873, 10.54], [8.82, 7.762, 11.28], [7.663, 6.315, 19.517], [7.418, 7.693, 17.984], [7.509, 1.317, 19.725], [5.88, 2.591, 20.102], [9.327, 2.08, 20.248], [1.503, 3.962, 15.17], [7.616, 2.653, 18.215], [0.217, 2.851, 18.193], [7.472, 5.126, 17.552], [4.643, 0.077, 17.9], [2.356, 9.462, 23.816], [5.883, 7.778, 20.145], [2.354, 2.778, 22.29], [5.819, 3.826, 18.145], [5.853, 8.027, 22.296], [9.372, 8.839, 18.091], [4.104, 6.624, 21.81], [5.947, 5.263, 19.746], [9.355, 9.458, 23.82], [7.604, 9.146, 22.003], [2.353, 1.402, 23.763], [9.258, 7.777, 20.042], [3.422, 8.561, 14.471], [4.106, 0.113, 23.388], [2.228, 9.082, 18.435], [4.334, 1.393, 16.302], [2.354, 6.652, 23.765], [0.604, 9.145, 22.0], [0.607, 6.624, 21.809], [5.821, 0.027, 20.124], [0.604, 3.895, 21.997], [5.854, 2.779, 22.29], [7.605, 0.111, 23.389], [2.352, 4.21, 23.817], [7.602, 6.626, 21.81], [2.301, 5.425, 19.577], [4.103, 1.374, 21.806], [7.605, 5.362, 23.389], [0.607, 1.374, 21.804], [9.354, 2.778, 22.29], [9.492, 5.288, 19.169], [5.856, 4.207, 23.819], [2.456, 0.144, 19.644], [4.104, 5.362, 23.391], [7.606, 1.374, 21.806], [5.929, 9.168, 18.667], [0.605, 5.361, 23.388], [9.355, 6.649, 23.763], [0.692, 1.478, 19.631], [4.105, 3.896, 22.002], [2.33, 1.858, 16.509], [9.354, 8.028, 22.294], [0.688, 7.68, 18.186], [4.107, 9.148, 21.999], [9.354, 1.398, 23.759], [5.636, 2.894, 16.221], [2.355, 8.028, 22.293], [4.133, 1.263, 19.707], [0.605, 0.113, 23.386], [2.363, 7.832, 20.208], [4.121, 6.42, 19.572], [0.15, 10.26, 18.678], [5.854, 9.456, 23.824], [4.111, 7.982, 18.201], [9.355, 4.208, 23.817], [2.363, 2.566, 20.172], [9.122, 3.711, 17.408], [2.142, 9.634, 16.619], [0.618, 6.452, 19.751], [5.855, 1.396, 23.757], [7.605, 3.896, 22.0], [5.852, 6.647, 23.765], [4.381, 5.296, 17.781], [6.846, 5.396, 14.51], [0.845, 9.124, 12.908], [7.791, 10.195, 18.496], [5.966, 2.943, 13.78], [9.463, 8.392, 16.16], [4.195, 2.564, 18.205], [2.314, 3.93, 17.787], [5.143, 0.1, 14.994], [0.723, 1.568, 14.408], [0.602, 7.214, 11.207], [5.251, 2.612, 9.773], [5.978, 8.055, 14.505], [4.185, 6.722, 15.772], [1.21, 8.714, 14.996], [6.915, 6.515, 12.474], [7.87, 6.614, 15.893]]}, "structure_after_r2SCAN": {"cell_angstrom": [10.5, 10.5, 29.0], "elements": "Si Si O O O Si O Si Si O O Si O O Si O O O O O O Si O O Si Si Si Si O O O Si O O O O Si O Si O O O O O Si O O O Si O O Si O Si O O Si O O O Si O Si O O O O O Si O Si O Hf O Hf O O O O O O O O O Hf Hf Hf Hf O O O O O O O Hf Hf Hf O O O O O Hf Hf O O O O Hf O Hf O O O Hf O Hf Hf O Hf O O Hf O O O O Hf Hf Hf O Hf O O O O O Hf O Hf O O O O O O O Sr O O Sr O O Sr Sr O Sr Y Sr Y", "tags": "11010011101110000100101101000010011000100000001101111100010111110011101111111111112121212122211211222122222122221212212212121221212111212111122211111111111111111", "positions_angstrom": [[10.333, 4.235, 12.374], [5.653, 7.505, 9.446], [6.332, 1.3, 5.176], [9.196, 2.185, 15.692], [5.314, 8.679, 8.383], [4.929, 1.329, 6.029], [5.145, 1.535, 11.85], [8.137, 3.769, 10.591], [1.296, 9.985, 11.54], [9.841, 3.925, 6.903], [6.709, 4.134, 11.189], [9.021, 0.854, 11.691], [2.008, 5.205, 9.762], [1.359, 10.039, 5.422], [8.41, 9.022, 7.37], [3.289, 8.158, 5.603], [5.456, 6.79, 6.399], [9.263, 4.789, 11.262], [3.045, 9.826, 7.615], [9.927, 9.384, 6.941], [4.432, 6.532, 9.988], [8.284, 3.799, 7.364], [3.027, 2.736, 9.949], [0.048, 0.58, 11.317], [10.483, 0.13, 6.068], [0.777, 5.116, 14.945], [7.74, 1.018, 5.95], [6.879, 6.454, 7.094], [4.402, 2.863, 6.11], [0.426, 1.409, 6.938], [1.039, 3.608, 11.531], [3.821, 6.833, 6.382], [3.861, 0.31, 5.339], [8.805, 0.944, 13.32], [9.598, 3.275, 13.388], [8.003, 7.577, 6.765], [0.567, 2.962, 7.329], [3.082, 6.84, 7.86], [1.683, 3.492, 10.037], [7.867, 2.301, 6.937], [8.279, 9.181, 8.962], [9.19, 0.723, 5.196], [6.716, 6.516, 8.713], [3.444, 5.372, 5.755], [4.472, 10.071, 8.389], [1.948, 3.514, 6.755], [3.618, 2.114, 14.219], [4.409, 0.054, 9.907], [2.856, 9.693, 5.985], [9.956, 4.937, 15.884], [8.543, 2.236, 10.937], [3.339, 5.768, 9.033], [6.439, 8.185, 10.654], [2.13, 2.148, 14.791], [8.104, 3.951, 8.956], [0.556, 2.949, 8.947], [3.469, 4.04, 6.705], [1.777, 6.271, 15.367], [7.447, 10.14, 6.732], [0.345, 5.471, 13.33], [9.762, 1.888, 14.25], [2.636, 0.366, 11.868], [4.856, 8.941, 13.913], [4.808, 9.434, 12.337], [3.98, 4.497, 8.21], [5.157, 0.792, 7.563], [1.463, 9.045, 10.267], [7.954, 10.24, 11.237], [4.231, 0.256, 11.596], [7.414, 4.981, 6.669], [7.989, 8.804, 10.524], [8.85, 7.677, 11.205], [7.722, 5.97, 19.336], [7.511, 7.355, 17.774], [7.602, 0.951, 19.52], [5.965, 2.216, 19.887], [9.418, 1.706, 20.03], [1.62, 3.724, 14.977], [7.712, 2.312, 18.04], [0.344, 2.523, 18.039], [7.564, 4.79, 17.408], [4.76, -0.241, 17.689], [2.448, 9.068, 23.6], [5.985, 7.407, 19.918], [2.446, 2.384, 22.074], [5.914, 3.466, 17.976], [5.945, 7.633, 22.08], [9.466, 8.501, 17.906], [4.196, 6.229, 21.594], [6.025, 4.897, 19.571], [9.448, 9.064, 23.604], [7.696, 8.751, 21.787], [2.445, 1.008, 23.546], [9.345, 7.425, 19.828], [3.444, 8.194, 14.208], [4.198, -0.282, 23.171], [2.319, 8.722, 18.224], [4.404, 1.093, 16.106], [2.446, 6.258, 23.549], [0.696, 8.751, 21.784], [0.699, 6.23, 21.593], [5.906, -0.35, 19.927], [0.696, 3.501, 21.781], [5.946, 2.384, 22.074], [7.697, -0.283, 23.172], [2.444, 3.816, 23.601], [7.695, 6.231, 21.593], [2.39, 5.078, 19.367], [4.195, 0.98, 21.59], [7.697, 4.968, 23.173], [0.699, 0.979, 21.588], [9.447, 2.384, 22.074], [9.583, 4.931, 18.998], [5.948, 3.812, 23.603], [2.555, -0.223, 19.42], [4.196, 4.968, 23.175], [7.698, 0.98, 21.59], [6.021, 8.831, 18.458], [0.697, 4.967, 23.172], [9.447, 6.254, 23.547], [0.795, 1.113, 19.433], [4.197, 3.502, 21.786], [2.39, 1.549, 16.268], [9.447, 7.634, 22.078], [0.773, 7.337, 17.982], [4.2, 8.754, 21.783], [9.446, 1.004, 23.543], [5.761, 2.555, 16.047], [2.448, 7.634, 22.077], [4.224, 0.904, 19.493], [0.697, -0.282, 23.17], [2.462, 7.473, 19.986], [4.213, 6.07, 19.36], [0.247, 9.914, 18.453], [5.946, 9.062, 23.608], [4.205, 7.644, 17.983], [9.447, 3.814, 23.601], [2.47, 2.193, 19.953], [9.237, 3.401, 17.335], [2.257, 9.332, 16.418], [0.714, 6.1, 19.542], [5.948, 1.002, 23.541], [7.697, 3.502, 21.784], [5.944, 6.253, 23.549], [4.488, 4.962, 17.582], [6.902, 5.158, 14.398], [0.862, 9.013, 12.788], [7.886, 9.845, 18.298], [6.203, 2.773, 13.694], [9.569, 8.033, 15.971], [4.273, 2.23, 17.997], [2.418, 3.595, 17.594], [5.13, -0.242, 14.83], [0.815, 1.406, 14.141], [0.629, 7.13, 11.139], [5.288, 2.57, 9.782], [5.997, 7.8, 14.193], [4.329, 6.389, 15.566], [1.296, 8.418, 14.842], [6.938, 6.388, 12.412], [8.035, 6.264, 15.788]]}, "run_times": ["melt and quench of 2 cells with the learned potential PET-MAD, 64 runs (161 atoms): 2,506 to 7,075 s each on 4 vCPUs (AMD EPYC, Intel Xeon).", "r²SCAN relaxation, 128 runs (161 atoms): 135 to 1,122 s each on 16 vCPUs (AMD EPYC, Intel Xeon).", "HSE06 single point, 4 runs (161 atoms): 545 to 1,214 s each on 16 vCPUs (AMD EPYC, Intel Xeon)."]}